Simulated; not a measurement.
{"formula": "K2Np(BO3)2", "space_group": "R-3m", "property": "band gap", "method": {"name": "HSE06, without phonons or spin–orbit coupling", "program": "dft", "known_error": "We have no test on such magnets, and in our tests on four magnetic dioxides of actinides HSE06 missed the measured gap by 0.3 eV on average."}, "notes": ["Whether the gap is direct is judged in the zone of the magnetic cell, which is twice as large as the crystal's primitive cell and folds its bands.", "Spin–orbit coupling, which is left out, splits a partly filled f shell, and may change this gap markedly.", "The remaining notes are on the crystal's structure and ground state.", "A partly filled 5f shell has several states in r²SCAN, and a calculation can end in one that is up to 0.1 eV per atom above the lowest, with another gap and another ranking of the magnetic orders.", "The ground state's moments on neptunium are the spins alone, without the orbital moments that spin–orbit coupling brings. The real moments on neptunium, and their order, may be quite different, or they may vanish.", "r²SCAN puts the filled 5f levels of neptunium too high and the empty ones too low, so the real gap may be much wider than r²SCAN's, as it was by 1.5 to 2 eV in our tests of three dioxides.", "r²SCAN can choose the wrong magnetic order, or give one to a crystal that really has none."], "caution": "Some of these results are doubtful; see the notes after them.", "values": {"band_gap_eV": 3.73, "gap_type": "direct", "least_direct_gap_eV": 3.73, "band_gap_with_spin_orbit_eV": null}, "structure": {"cell": {"a": 5.461, "c": 17.993}, "sites": [["K", "6c", 0, 0, 0.2084], ["Np", "3a", 0, 0, 0], ["B", "6c", 0, 0, 0.4088], ["O", "18h", 0.1457, 0.8543, 0.5909]], "relaxed_in": "r²SCAN", "starting_structure": "a calculated one from the Alexandria database"}, "ground_state": {"method": "r²SCAN", "program": "dft", "energy_above_hull_meV_per_atom": 25, "band_gap_eV": 1.67, "band_gap_with_spin_orbit_eV": 1.52, "magnetic_order": "antiferromagnetic", "kind_of_order_is_decided_in_this_method": false}, "notes_on_the_results": {"notes": ["HSE06's state is the lower of two that were found with the d or f orbitals filled differently, by 5 meV per atom.", "HSE06 with spin–orbit coupling isn't set up here for magnets. The change that the coupling makes in r²SCAN would leave a gap of 3.58 eV, but what it does to this partly filled shell there needn't hold in HSE06.", "The remaining notes are on the crystal's structure and ground state.", "The magnetic order is undecided, since the lowest states are too close to rank with confidence."]}, "run_times": {"this_property": ["HSE06 single point with band energies, 2 runs (22 atoms, 24 k-points, bands at 4 k-points, spin-polarised): 2.2 to 5.2 min each on 16 vCPUs.", "PBEsol+U single point, 2 runs (22 atoms, 12 k-points, spin-polarised): 8 to 19 s each on 4 vCPUs (Intel Xeon).", "PBEsol+U search for the lowest filling of the orbitals (22 atoms, 12 k-points, spin-polarised, light settings): 2.3 min on 4 vCPUs (Intel Xeon).", "Together these used 2.2 vCPU-hours."]}}